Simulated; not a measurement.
{"formula": "BiInSn2Br8", "space_group": "P-1", "property": "orbital make-up of the electronic states", "method": {"name": "r²SCAN+rVV10, with Löwdin's projections of the states", "program": "our DFT code", "known_error": "In our tests on 61 crystals, our DFT code and VASP agreed within 0.05 eV on a centre and 1 point on a share nine times in ten, but another choice of orbitals often changes a share by 10 to 60% of itself, and typically moves a centre by 0.1 eV, or by 0.3 for an early metal's d and 0.7 for a metal's p."}, "notes": ["Our DFT code projects the states on free atoms' orbitals, made orthogonal by Löwdin's method, and our own script averages over energy, so counts and shares are approximate.", "A shell's centre is the mean energy of the middle 80% of its filled states, over all its element's atoms, and its marks are the means around their 10% and 90% points. Its count includes its share of the bonds, so a formally empty shell has one too.", "Energies are from the valence-band top, and states are counted down to −17 eV. A shell may have gaps between its marks, so its centre is a mean and needn't be a level. Weight in a distant band can pull a mark far out, and the centre too.", "The shares of the highest filled and the lowest empty state are means over any states that are degenerate with them. Those within 0.3 eV can differ, since a flatter band nearby can outweigh that state.", "The rest of the states lies in shells that aren't named, such as most elements' outer s, or in no orbital, as between the atoms.", "These states are calculated without spin–orbit coupling, which would split Bi 6p, Br 4p, In 5p and Sn 5p.", "The remaining notes are on the crystal's structure and ground state.", "Without spin–orbit coupling, the gap in r²SCAN+rVV10 of a compound of Pb, Bi or Po can be far wider than the real one, as it is in PbTe and Bi₂Te₃.", "With spin–orbit coupling a gap in r²SCAN+rVV10 is usually too narrow, so it needn't be nearer the real one than the gap without."], "values": {"filled_shells": {"Bi 6s": {"electrons_per_atom": 2.0, "centre_eV": -10.59, "lower_mark_eV": -13.7, "upper_mark_eV": -4.4}, "Bi 6p": {"electrons_per_atom": 2.0, "centre_eV": null, "lower_mark_eV": null, "upper_mark_eV": -3.0}, "In 5s": {"electrons_per_atom": 2.0, "centre_eV": -2.33, "lower_mark_eV": -4.6, "upper_mark_eV": -0.2}, "In 5p": {"electrons_per_atom": 0.8, "centre_eV": null, "lower_mark_eV": null, "upper_mark_eV": -2.0}, "Sn 5s": {"electrons_per_atom": 1.9, "centre_eV": -5.42, "lower_mark_eV": -7.9, "upper_mark_eV": -0.9}, "Sn 5p": {"electrons_per_atom": 1.5, "centre_eV": null, "lower_mark_eV": null, "upper_mark_eV": -1.9}, "Br 4p": {"electrons_per_atom": 5.4, "centre_eV": -2.6, "lower_mark_eV": -4.5, "upper_mark_eV": -1.3}}, "shares_within_0.3_eV_of_the_valence_band_top_percent": {"Br 4p": 48, "In 5s": 40, "Sn 5s": 5, "Sn 5p": 4, "the rest": 2}, "shares_within_0.3_eV_of_the_conduction_band_bottom_percent": {"Bi 6p": 39, "Sn 5p": 35, "Br 4p": 13, "In 5p": 2, "the rest": 11}, "shares_of_the_highest_filled_state_percent": {"Br 4p": 50, "In 5s": 38, "Sn 5s": 7, "Sn 5p": 3, "the rest": 1}, "shares_of_the_lowest_empty_state_percent": {"Sn 5p": 40, "Bi 6p": 37, "Br 4p": 8, "In 5p": 3, "the rest": 12}}, "structure": {"cell": {"a": 6.606, "b": 7.068, "c": 9.205, "alpha": 85.66, "beta": 87.16, "gamma": 89.85}, "sites": [["Bi", "1a", 0, 0, 0], ["In", "1b", 0, 0, 0.5], ["Sn", "2i", 0.5117, 0.5017, 0.7446], ["Br", "2i", 0.2463, 0.8413, 0.7761], ["Br", "2i", 0.2398, 0.3423, 0.9752], ["Br", "2i", 0.2661, 0.8595, 0.2219], ["Br", "2i", 0.2564, 0.373, 0.5512]], "relaxed_in": "r²SCAN+rVV10", "starting_structure": "a calculated one from the Alexandria database"}, "ground_state": {"method": "r²SCAN+rVV10", "program": "our DFT code", "energy_above_hull_meV_per_atom": 87, "magnetic_order": "none"}, "notes_on_the_results": {"notes": ["Part of Bi 6p lies far down, among the s bands, which pull its lower mark down to −13.5 eV, and can pull its centre too, which comes out at −5.00 eV, so neither is given as a value.", "Part of In 5p lies far down, among the s bands, which pull its lower mark down to −15.0 eV, and can pull its centre too, which comes out at −4.97 eV, so neither is given as a value.", "Part of Sn 5p lies far down, among the s bands, which pull its lower mark down to −14.6 eV, and can pull its centre too, which comes out at −4.54 eV, so neither is given as a value."]}, "run_times": {"this_property": ["Our DFT code, r²SCAN+rVV10 single point with density of states (12 atoms, 48 k-points, 432-point k-mesh for the density of states): 56 s on 16 vCPUs (Intel Xeon)."]}}